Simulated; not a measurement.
{"formula": "MgGeO3", "space_group": "C2/c", "property": "point defect", "of": {"defect": "interstitial H"}, "method": {"name": "HSE06 supercell at one k-point, with the atoms held where r²SCAN left them after a search in PBEsol, and corrected for its size", "program": "VASP 6.6.1, with our DFT code for the band gap and the permittivities, and pydefect 0.10.1 for the correction", "known_error": "This sort of defect wasn't checked systematically, but donors' levels deeper than 0.1 eV were 0.3 eV from measured ones on average, and anion vacancies' 0.5 eV."}, "notes": ["Charges from +1 to −1 were calculated, in a supercell of 80 atoms whose images lie 10.0 Å apart. There, at one mean-value k-point, away from Γ, VASP relaxed eleven defect structures with PBEsol, and then, with r²SCAN, the best at each charge that the defect held. A relaxation stops, often at its first step in the second functional, once it is predicted to gain under 4 meV more in the first or 8 meV in the second, and that gain is counted. One that runs out of steps may have up to 50 meV left. The size correction (after Kumagai and Oba) uses a static permittivity of 7.5 to 9.0 by axis.", "Only its likeliest places were calculated, so a lower one may have been missed. Only the nearest neighbours are listed, so longer bonds may be left out.", "The remaining notes are on the crystal's structure and ground state.", "The gap in r²SCAN is typically 20 to 30% too narrow, by our tests."], "caution": "Some of these results are doubtful; see the notes after them.", "values": {"host_band_gap_eV": 4.59, "stable_charges": null, "transition_levels": [{"charges": "+1/-1", "above_valence_band_eV": null, "below_conduction_band_eV": null}]}, "structure": {"cell": {"a": 9.604, "b": 8.931, "c": 5.163, "beta": 100.84}, "sites": [["Mg", "4e", 0, 0.0926, 0.25], ["Mg", "4e", 0, 0.7305, 0.25], ["Ge", "8f", 0.1997, 0.4052, 0.29], ["O", "8f", 0.116, 0.0904, 0.6309], ["O", "8f", 0.1172, 0.2566, 0.1182], ["O", "8f", 0.1389, 0.4302, 0.5981]], "relaxed_in": "r²SCAN", "starting_structure": "a measured one from the Crystallography Open Database"}, "ground_state": {"method": "r²SCAN", "program": "our DFT code", "energy_above_hull_meV_per_atom": 0, "magnetic_order": "none"}, "notes_on_the_results": {"notes": ["VASP then ran HSE06 on three of the defect's structures and on the perfect cell, with the atoms held. Those are the states that were stable in r²SCAN or might become so, and the hybrid hasn't tested any other charge. The valence-band top is the perfect cell's highest level, moved by r²SCAN's step from its k-point to the true top, and the gap of 4.6 eV is HSE06's by our DFT code.", "As the Fermi level rises through the gap, the defect's charge seems to go from +1 to −1. (+1/−1) isn't settled: at a charge of 0, the study in r²SCAN, with self-interaction taken out, traps its electron, and the hybrid binds it less than that study does, and by under 0.6 eV if at all, on a structure from that study. Whatever that state's energy, the charges +1 and −1 cross 4.09 eV above the valence-band top and 0.50 eV below the conduction-band bottom, so the donor level is at least that deep. The charge of −1 may not be stable at all, since the state at a charge of 0 may lie lower.", "Counting from the valence-band top, the study from r²SCAN's energies, in the same gap, has (+1/0) at 3.96 eV; (0/−1) unsettled at 4.02 eV. That study's energy at a charge of 0 isn't plain r²SCAN's, whose self-interaction tends to spread a carrier. The trapped electron's energy is taken from its orbital, as calculated in the same structure without that carrier. Not all of that study's levels are settled.", "At a charge of +1, it has 1 O at 1.07 Å. At a charge of −1, it has 2 Ge at 1.60 Å.", "With self-interaction taken out, the study in r²SCAN traps an electron 0.63 eV from the conduction-band bottom, at a charge of 0. Methods can differ by half an eV or more on such a carrier, even on one structure.", "These further numbers aren't settled. A state at a charge of 0 isn't counted, since a carrier is bound less than in r²SCAN with its self-interaction taken out. If it is counted, then by HSE06's own states, at +1, 0 and −1, (+1/0) lies 0.05 eV inside the conduction band.", "HSE06 often makes so wide a gap too narrow, by a few tenths of an eV or, in the widest, by over 2 eV, so levels may lie further from one edge or both than is given, and one just inside the true gap may be missed."]}, "run_times": {"this_property": ["Our DFT code, r²SCAN single point (20 atoms, 48 k-points): 9 s on 4 vCPUs (AMD EPYC).", "Our DFT code, HSE06 single point with band energies (20 atoms, 30 k-points, bands at 1 k-point): 48 s on 16 vCPUs (AMD EPYC).", "Our DFT code, r²SCAN single point with band energies (20 atoms, 90 k-points, bands at 4 k-points): 15 s on 4 vCPUs (AMD EPYC).", "Our DFT code, r²SCAN DFPT Γ-point phonons, permittivity and Born charges with their ground state (20 atoms, 48 k-points, further k-points of its own for the field's response): 42 s on 16 vCPUs (AMD EPYC).", "pydefect, finite-size charge corrections, 17 runs: 2 to 4 s each on 4 vCPUs, summing to 38 s.", "Its runs, timed or not, include those on the perfect crystal, and the semilocal search for the defect's structures."]}}